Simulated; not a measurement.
{"formula": "LaIr3", "space_group": "R-3m", "property": "magnetic order and moments", "units": {"net spin moment": "μB per formula unit"}, "notes": ["A ground state's magnetic order is among collinear orders.", "A ground state's net spin moment is of the spins alone.", "A hybrid's magnetic order is among a few collinear orders from r²SCAN's search.", "The starting structure is a calculated one from the Materials Project, with 12 atoms in the primitive cell.", "A method without structure_from relaxed the crystal itself. Its time sums all of its runs on this crystal, with any search of magnetic orders. A method with structure_from starts from that ground state, whose runs its time leaves out, and so does one with relaxed_again_from, which then relaxes the crystal by its own method. Runs on elements and free atoms, which many crystals share, are mostly left out too. Machines differ, so like runs' times can differ severalfold. K-points are counted before symmetry."], "calculated": {"the local density approximation": [{"method": "LDA", "program": "our DFT code", "values": {"magnetic order": "none", "net spin moment": 0.0}, "vCPU_hours": 0.65, "longest_run": "Our DFT code, LDA single point with band energies (12 atoms, 256 k-points, bands at 150 k-points): 39 s on 16 vCPUs (Intel Xeon)"}], "GGAs": [{"method": "AM05", "program": "VASP 6.6.1", "values": {"magnetic order": "none", "net spin moment": 0.0}}, {"method": "BLYP", "program": "our DFT code", "values": {"magnetic order": "none", "net spin moment": 0.0}, "vCPU_hours": 0.72, "longest_run": "Our DFT code, BLYP single point (12 atoms, 196 k-points, spin-polarised, light settings): 37 s on 16 vCPUs (Intel Xeon)"}, {"method": "PBE", "program": "VASP 6.6.1", "values": {"magnetic order": "none", "net spin moment": 0.0}}, {"method": "PBE", "program": "our DFT code", "values": {"magnetic order": "none", "net spin moment": 0.0}, "vCPU_hours": 0.79, "longest_run": "Our DFT code, PBE single point (12 atoms, 196 k-points, spin-polarised, light settings): 61 s on 16 vCPUs (Intel Xeon)"}, {"method": "PBEsol", "program": "our DFT code", "values": {"magnetic order": "none", "net spin moment": 0.0}, "vCPU_hours": 0.55, "longest_run": "Our DFT code, PBEsol single point (12 atoms, 196 k-points, spin-polarised, light settings): 30 s on 16 vCPUs (AMD EPYC)"}, {"method": "PBEsol", "program": "VASP 6.6.1", "values": {"magnetic order": "none", "net spin moment": 0.0}}, {"method": "revPBE", "program": "our DFT code", "values": {"magnetic order": "none", "net spin moment": 0.0}, "vCPU_hours": 0.57, "longest_run": "Our DFT code, revPBE single point (12 atoms, 196 k-points, spin-polarised, light settings): 24 s on 16 vCPUs (Intel Xeon)"}, {"method": "RPBE", "program": "our DFT code", "values": {"magnetic order": "none", "net spin moment": 0.0}, "vCPU_hours": 0.78, "longest_run": "Our DFT code, RPBE single point (12 atoms, 196 k-points, spin-polarised, light settings): 43 s on 16 vCPUs (Intel Xeon)"}], "GGAs with dispersion forces": [{"method": "BEEF-vdW", "program": "VASP 6.6.1", "values": {"magnetic order": "none", "net spin moment": 0.0}}, {"method": "optB86b-vdW", "program": "VASP 6.6.1", "values": {"magnetic order": "none", "net spin moment": 0.0}}, {"method": "optB88-vdW", "program": "VASP 6.6.1", "values": {"magnetic order": "none", "net spin moment": 0.0}}, {"method": "PBE+D3", "program": "our DFT code", "values": {"magnetic order": "none", "net spin moment": 0.0}, "vCPU_hours": 0.53, "longest_run": "Our DFT code, PBE+D3 single point (12 atoms, 196 k-points, spin-polarised, light settings): 23 s on 4 vCPUs (AMD EPYC)"}, {"method": "rev-vdW-DF2", "program": "VASP 6.6.1", "values": {"magnetic order": "none", "net spin moment": 0.0}}, {"method": "revPBE+D3", "program": "our DFT code", "values": {"magnetic order": "none", "net spin moment": 0.0}, "vCPU_hours": 0.71, "longest_run": "Our DFT code, revPBE+D3 single point (12 atoms, 196 k-points, spin-polarised, light settings): 34 s on 4 vCPUs (Intel Xeon)"}, {"method": "rVV10", "program": "VASP 6.6.1", "values": {"magnetic order": "none", "net spin moment": 0.0}}, {"method": "vdW-DF-cx", "program": "VASP 6.6.1", "values": {"magnetic order": "none", "net spin moment": 0.0}}, {"method": "vdW-DF2", "program": "VASP 6.6.1", "values": {"magnetic order": "none", "net spin moment": 0.0}}, {"method": "vdW-DF3-opt2", "program": "VASP 6.6.1", "values": {"magnetic order": "none", "net spin moment": 0.0}}], "meta-GGAs": [{"method": "LAK", "program": "VASP 6.6.1", "values": {"magnetic order": "none", "net spin moment": 0.0}}, {"method": "MS2", "program": "VASP 6.6.1", "values": {"magnetic order": "none", "net spin moment": 0.0}}, {"method": "revTPSS", "program": "VASP 6.6.1", "values": {"magnetic order": "none", "net spin moment": 0.0}}, {"method": "r²SCAN", "program": "our DFT code", "values": {"magnetic order": "none", "net spin moment": 0.0}, "vCPU_hours": 0.68, "longest_run": "Our DFT code, r²SCAN single point (12 atoms, 196 k-points, spin-polarised, light settings): 1.9 min on 4 vCPUs (Intel Xeon Platinum 8375C)"}, {"method": "r²SCAN", "program": "VASP 6.6.1", "values": {"magnetic order": "none", "net spin moment": 0.0}}, {"method": "r²SCAN", "program": "ABINIT 10.8.3", "values": {"magnetic order": "none", "net spin moment": 0.0}}, {"method": "r²SCAN+D3", "program": "our DFT code", "values": {"magnetic order": "none", "net spin moment": 0.0}, "vCPU_hours": 0.66, "longest_run": "Our DFT code, r²SCAN+D3 single point (12 atoms, 196 k-points, spin-polarised, light settings): 45 s on 16 vCPUs (Intel Xeon)"}, {"method": "r²SCAN+D4", "program": "our DFT code", "values": {"magnetic order": "none", "net spin moment": 0.0}, "vCPU_hours": 0.65, "longest_run": "Our DFT code, r²SCAN+D4 single point (12 atoms, 196 k-points, spin-polarised, light settings): 50 s on 4 vCPUs (AMD EPYC)"}, {"method": "r²SCAN+rVV10", "program": "our DFT code", "values": {"magnetic order": "none", "net spin moment": 0.0}, "vCPU_hours": 0.66, "longest_run": "Our DFT code, r²SCAN+rVV10 single point (12 atoms, 196 k-points, spin-polarised, light settings): 22 s on 16 vCPUs (Intel Xeon)"}, {"method": "SCAN", "program": "VASP 6.6.1", "values": {"magnetic order": "none", "net spin moment": 0.0}}], "hybrid functionals": [{"method": "HSE06", "program": "our DFT code", "values": {"magnetic order": "none", "net spin moment": 0.0}, "vCPU_hours": 3.7, "longest_run": "Our DFT code, HSE06 relaxation (12 atoms, 64 k-points, 5 steps): 4.9 min on 16 vCPUs (AMD EPYC)"}, {"method": "HSE06", "program": "VASP 6.6.1", "values": {"magnetic order": "none", "net spin moment": 0.0}}, {"method": "HSE06+D3", "program": "our DFT code", "values": {"magnetic order": "none", "net spin moment": 0.0}, "vCPU_hours": 3.3, "longest_run": "Our DFT code, HSE06+D3 relaxation (12 atoms, 64 k-points, 5 steps): 4.5 min on 16 vCPUs (Intel Xeon)"}, {"method": "HSEsol", "program": "our DFT code", "values": {"magnetic order": "none", "net spin moment": 0.0}, "vCPU_hours": 2.9, "longest_run": "Our DFT code, HSEsol relaxation (12 atoms, 64 k-points, 5 steps): 4.1 min on 16 vCPUs (AMD EPYC)"}, {"method": "PBE0", "program": "our DFT code", "qualified_as": {"magnetic order": "undecided"}, "values": {"magnetic order": "none", "net spin moment": 0.0}, "vCPU_hours": 61, "longest_run": "Our DFT code, PBE0 single point (12 atoms, 196 k-points, spin-polarised): 20 min on 32 vCPUs (Intel Xeon)", "notes_on_the_results": {"notes": ["Our DFT code warns that on 108 points the held run is probably on a saddle, so a held moment may lie lower there than is given."]}}, {"method": "r²SCAN0", "program": "our DFT code", "qualified_as": {"magnetic order": "undecided"}, "values": {"magnetic order": "none", "net spin moment": 0.0}, "vCPU_hours": 49, "longest_run": "Our DFT code, r²SCAN0 single point (12 atoms, 196 k-points, spin-polarised): 21 min on 32 vCPUs (Intel Xeon)", "notes_on_the_results": {"notes": ["Our DFT code warns that on 196 points the held run is probably on a saddle, so a held moment may lie lower there than is given."]}}, {"method": "r²SCANh", "program": "our DFT code", "values": {"magnetic order": "none", "net spin moment": 0.0}, "vCPU_hours": 3.4, "longest_run": "Our DFT code, r²SCANh relaxation (12 atoms, 64 k-points, 4 steps): 4.0 min on 16 vCPUs (Intel Xeon)"}]}, "without_a_value": [{"methods": ["r²SCAN-L in VASP"], "why": "Our set-up doesn't run it."}, {"methods": ["OFR2 in VASP"], "why": "Our set-up doesn't run it."}]}